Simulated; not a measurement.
{"formula": "Cu2In2Se3S", "space_group": "C2", "property": "elastic stiffness", "method": {"name": "r²SCAN, from the stresses under strains of about 1% with the atoms relaxed, at 0 K", "program": "dft", "known_error": "In our tests of r²SCAN on semiconductors and insulators without moments, the bulk modulus was typically 6% from the measured one (167 crystals), and the shear modulus 4%, mostly too high (57)."}, "notes": ["The constants are the independent ones, in Voigt's notation, with x along a and y in the plane of a and b.", "The first three moduli are a polycrystal's, as Hill's means of Reuss's and Voigt's bounds, and they give the sound speeds and the Debye temperature. The hydrostatic bulk modulus is a single crystal's, in the limit of zero pressure. The minimum conductivity is Cahill's estimate of what vibrations alone would carry in the same solid fully disordered, at high temperature, and isn't the crystal's.", "An elastically stable crystal can still have unstable vibrations.", "The remaining notes are on the crystal's structure and ground state.", "r²SCAN puts Cu's and Ag's filled d levels too high, so such a compound's gap is typically 0.6 to 1.1 eV too narrow, and can close."], "structure": {"cell": {"a": 12.877, "b": 5.727, "c": 5.735, "beta": 116.41}, "sites": [["Cu", "4c", 0.1179, 0, 0.8516], ["In", "4c", 0.1237, 0.4809, 0.3778], ["Se", "2a", 0, 0.7673, 0], ["Se", "4c", 0.2502, 0.2363, 0.2174], ["S", "2b", 0, 0.215, 0.5]], "relaxed_in": "r²SCAN", "starting_structure": "a calculated one, made by putting other elements into a structure from the Materials Project or the Crystallography Open Database and relaxing it with the learned potential PET-OMat"}, "values": {"bulk_modulus_GPa": 64.1, "shear_modulus_GPa": 24.4, "young_modulus_GPa": 65.0, "poisson_ratio": 0.33, "elastically_stable": true, "elastic_constants_GPa": {"C11": 95.4, "C12": 54.3, "C13": 42.0, "C22": 82.6, "C23": 54.5, "C33": 97.5, "C44": 33.9, "C55": 22.0, "C66": 35.4, "C15": -9.1, "C25": 0.2, "C35": 10.3, "C46": 0.2}, "density_g_per_cm3": 5.49, "hydrostatic_bulk_modulus_GPa": 64.1, "bulk_modulus_bounds_GPa": [64.1, 64.1], "shear_modulus_bounds_GPa": [22.2, 26.6], "universal_anisotropy_index": 0.98, "bulk_over_shear_modulus": 2.63, "young_moduli_along_x_y_z_GPa": [53.9, 39.8, 54.9], "linear_compressibilities_along_x_y_z_per_TPa": [5.17, 5.37, 5.05], "longitudinal_sound_speed_km_per_s": 4.2, "transverse_sound_speed_km_per_s": 2.11, "mean_sound_speed_km_per_s": 2.37, "debye_temperature_K": 245, "minimum_lattice_thermal_conductivity_W_per_m_K": 0.57}, "ground_state": {"method": "r²SCAN", "program": "dft", "energy_above_hull_meV_per_atom": 2, "magnetic_order": "none"}, "run_times": {"this_property": ["r²SCAN relaxation in a fixed cell for the elastic constants, 8 runs (8 atoms, 12×12×12 k-mesh): from 2.5 min to 11 min (both of those: 5 steps) on 16 vCPUs, summing to 51 min."]}}